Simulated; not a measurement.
{"formula": "C8H14ClGaN6S2", "space_group": "P-1", "property": "point defect", "of": {"defect": "Cl vacancy"}, "method": {"name": "HSE06 supercell at one k-point, with the atoms held where r²SCAN+rVV10 left them after a search in PBEsol, and corrected for its size", "program": "VASP 6.6.1, with our DFT code for the band gap and the permittivities, and pydefect 0.10.1 for the correction", "known_error": "Seven anion vacancies' levels were 0.5 eV from measured ones on average."}, "notes": ["Charges from +3 to −1 were calculated, in a supercell of 192 atoms whose images lie 13.2 Å apart. There, at one mean-value k-point, away from Γ, VASP relaxed 14 defect structures with PBEsol, and then, with r²SCAN+rVV10, the best at each charge that the defect held. A relaxation stops, often at its first step in the second functional, once it is predicted to gain under 4 meV more in the first or 8 meV in the second, and that gain is counted. One that runs out of steps may have up to 50 meV left. The size correction (after Kumagai and Oba) uses a static permittivity of 3.3 to 5.5 by axis."], "caution": "Some of these results are doubtful; see the notes after them.", "values": {"host_band_gap_eV": 2.27, "stable_charges": [1, 0], "transition_levels": [{"charges": "+1/0", "above_valence_band_eV": 1.23, "below_conduction_band_eV": 1.04}]}, "structure": {"cell": {"a": 7.432, "b": 8.3, "c": 12.78, "alpha": 71.93, "beta": 87.4, "gamma": 63.33}, "sites": [["Ga", "2i", 0.0586, 0.1718, 0.1995], ["C", "2i", 0.0292, 0.8267, 0.2345], ["C", "2i", 0.0585, 0.3017, 0.7665], ["C", "2i", 0.2068, 0.7694, 0.3089], ["C", "2i", 0.2396, 0.7585, 0.9803], ["C", "2i", 0.237, 0.1644, 0.5373], ["C", "2i", 0.3285, 0.5693, 0.3809], ["C", "2i", 0.4687, 0.0165, 0.3213], ["C", "2i", 0.4913, 0.7768, 0.0878], ["N", "2i", 0.0433, 1.0002, 0.8347], ["N", "2i", 0.1962, 0.9326, 0.913], ["N", "2i", 0.2557, 0.9044, 0.3017], ["N", "2i", 0.3672, 0.9997, 0.6288], ["N", "2i", 0.3829, 0.6809, 0.0655], ["N", "2i", 0.4246, 0.8716, 0.357], ["H", "2i", 0.0151, 0.561, 0.2983], ["H", "2i", 0.0483, 0.325, 0.8468], ["H", "2i", 0.123, 0.1344, 0.509], ["H", "2i", 0.1629, 0.2917, 0.5626], ["H", "2i", 0.2199, 0.2324, 0.7572], ["H", "2i", 0.2653, 0.5416, 0.4598], ["H", "2i", 0.3238, 0.1934, 0.4693], ["H", "2i", 0.3288, 0.8921, 0.6574], ["H", "2i", 0.3307, 0.4693, 0.3414], ["H", "2i", 0.3847, 0.9179, 0.0907], ["H", "2i", 0.4176, 0.3101, 0.8326], ["H", "2i", 0.4258, 0.5439, 0.1117], ["H", "2i", 0.41, 0.2062, 0.9762], ["H", "2i", 0.4825, 0.543, 0.399], ["S", "2i", 0.1228, 0.6208, 0.97], ["S", "2i", 0.3332, 0.229, 0.2114], ["Cl", "2i", 0.1532, 0.7201, 0.6782]], "relaxed_in": "r²SCAN+rVV10", "starting_structure": "a measured one from the Crystallography Open Database"}, "ground_state": {"method": "r²SCAN+rVV10", "program": "our DFT code", "energy_above_hull_meV_per_atom": 221, "magnetic_order": "none"}, "notes_on_the_results": {"notes": ["VASP then ran HSE06 on three of the defect's structures and on the perfect cell, with the atoms held. Those are the states that were stable in r²SCAN or might become so, and the hybrid hasn't tested any other charge. The valence-band top is the perfect cell's highest level, moved by r²SCAN's step from its k-point to the true top, and the gap of 2.3 eV is HSE06's by our DFT code.", "As the Fermi level rises through the gap, the defect's charge goes from +1 to 0. (+1/0) lies 1.23 eV above the valence-band top and 1.04 eV below the conduction-band bottom. No negative state was found to be stable in the gap (though the crossing (0/−1) lies only 0.25 eV inside the conduction band).", "Counting from the valence-band top, the study from r²SCAN+rVV10's energies, in the same gap, has (+1/0) at 1.23 eV.", "At a charge of +1, its nearest Ga (at first 2.26 Å away) moves about 0.65 Å outwards, and its nearest H (at first 2.28 Å away) moves by under 0.05 Å on average. At a charge of 0, with one unpaired electron and 65% of the atoms' spin on two C, three N and one Ga, its nearest Ga (at first 2.26 Å away) moves about 0.55 Å outwards, and its nearest H (at first 2.28 Å away) moves by under 0.05 Å on average.", "At a charge of 0, HSE06 leaves a force of 0.9 eV/Å, net of any in the perfect cell, on an atom, so that state might gain up to some tenths of an eV by relaxing.", "The remaining notes are on the crystal's structure and ground state.", "Its volume ends 5% smaller than in the measured structure from which it began. The calculation leaves out thermal and zero-point expansion.", "In our tests on crystals of molecules, so narrow a gap in r²SCAN+rVV10 was typically 25 to 40% narrower than HSE06's, which may itself be too narrow."]}, "run_times": {"this_property": ["Our DFT code, r²SCAN single point, 2 runs (64 atoms): 10 s (18 k-points) and 33 s (75 k-points) on 16 vCPUs (Intel Xeon).", "Our DFT code, r²SCAN single point with band energies, 3 runs (64 atoms): from 30 s (18 k-points, bands at 38 k-points) to 63 s (18 k-points, bands at 95 k-points) on 16 vCPUs (Intel Xeon), summing to 2.2 min.", "Our DFT code, HSE06 single point with band energies (64 atoms, 18 k-points, bands at 2 k-points): 6.1 min on 32 vCPUs (Intel Xeon).", "Our DFT code, r²SCAN DFPT Γ-point phonons, permittivity and Born charges with their ground state (64 atoms, 24 k-points, further k-points of its own for the field's response): 3.7 min on 16 vCPUs (AMD EPYC).", "pydefect, finite-size charge corrections, 17 runs: 2 to 3 s each on 4 vCPUs (AMD EPYC), summing to 41 s.", "Its runs, timed or not, include those on the perfect crystal, and the semilocal search for the defect's structures."]}}